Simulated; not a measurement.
{"formula": "BaCuScSe3", "space_group": "Cmcm", "property": "band gap", "method": {"name": "HSE06, without phonons or spin–orbit coupling, but for the values that name the coupling", "program": "dft", "known_error": "In our tests on 80 compounds of Cu or Ag, HSE06 missed the measured gap by 0.35 eV on average, and was usually too narrow."}, "notes": ["Coordinates of k are in the reciprocal axes of the conventional cell."], "structure": {"cell": {"a": 4.061, "b": 13.928, "c": 10.247}, "sites": [["Ba", "4c", 0, 0.2525, 0.25], ["Cu", "4c", 0, 0.5329, 0.25], ["Sc", "4a", 0, 0, 0], ["Se", "4c", 0, 0.9345, 0.25], ["Se", "8f", 0, 0.3709, 0.5532]], "relaxed_in": "r²SCAN", "starting_structure": "a calculated one from the Open Quantum Materials Database"}, "values": {"band_gap_eV": 1.46, "gap_type": "indirect", "valence_top_at": "Γ", "conduction_bottom_at": "zone-boundary point k = (0, 1, 0)", "least_direct_gap_eV": 1.75, "least_direct_gap_at": "zone-boundary point k = (0, 1, 0)", "band_gap_with_spin_orbit_eV": 1.41}, "ground_state": {"method": "r²SCAN", "program": "dft", "energy_above_hull_meV_per_atom": 0, "band_gap_eV": 0.87, "magnetic_order": "none"}, "notes_on_the_results": {"notes": ["The gap with spin–orbit coupling is HSE06's, less the 0.05 eV that the coupling takes from the gap in r²SCAN on this structure.", "The remaining notes are on the crystal's structure and ground state.", "The crystal's relaxation began in space group Pnma with 24 atoms in the primitive cell, and ended within 0.03 Å of the higher symmetry of space group Cmcm."]}, "run_times": {"this_property": ["HSE06 single point with band energies (12 atoms, 81 k-points, bands at 3 k-points): 71 s on 16 vCPUs (Intel Xeon).", "r²SCAN+SOC single point with band energies (12 atoms, 81 k-points, with a search for the band edges over many further k-points): 35 s on 16 vCPUs (Intel Xeon).", "Together these used 28 vCPU-minutes.", "Of these, the runs added for a study of the band edges with spin–orbit coupling (methods run: r²SCAN+SOC) used 9.3 vCPU-minutes.", "A calculation may also rest on runs that weren't added for it."]}}